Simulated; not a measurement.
{"step": "HCO* → CH* + O*", "face": "Co(0001)", "about": "Part of a network of reactions for the thermal atomic layer deposition of Co on itself. The slab was cut from the crystal at rev-vdW-DF2's lattice (a = 2.478, c = 4.003 Å), and is 6.0 Å thick, with its lowest 50% of atoms held. It's a magnet in rev-vdW-DF2, with up to 1.7 μB on an atom, and the learned potentials that proposed its structures take no spin. In rev-vdW-DF2's tests of this slab with Cl, CO and an adatom, a finer k-mesh than the energies' moved an energy of adsorption by up to 0.02 eV (1.2%), a wider cell (where the site was the same) by 0.01 eV (0.7%), and more held layers by 0.02 eV (0.9%), where the percentages are of those energies' mean size. r²SCAN+rVV10 makes the clean slab a stronger magnet than rev-vdW-DF2 does (1.80 μB an atom against 1.67), and can stand apart on it: counted from CH₄ and H₂, it puts a C atom 0.67 eV higher, against at most 0.13 on the pure metals without spin.", "method": "Plane-wave PAW DFT in our DFT code. rev-vdW-DF2 made the structures and vibrations, from starts that learned potentials proposed, and r²SCAN+rVV10, optB88-vdW and RPBE are single points on those structures. optB88-vdW is close kin to rev-vdW-DF2, so their agreement shows little, and RPBE has no dispersion, so it binds large fragments too weakly. A star marks what is adsorbed. Each fragment is alone in its cell on a clean face, where a film that grows is crowded and rough. Energies are electronic, with no zero-point energy unless they say so. The slab is Co64, with its lowest 32 atoms held, in a cell of 0.85 nm² by 22.5 Å, with a dipole correction. Its k-mesh is 2×2 shifted for structures and 3×3 shifted for energies, which are extrapolated from a Gaussian smearing of 0.2 eV. Each energy had a search for lower electronic states. rev-vdW-DF2's also tested for a magnet, and the other methods have spin only where it found one. Wavenumbers are with the slab held still, so by the reduced mass the stretch of a bond to one of its atoms is too low, by up to about half where that atom is much the lighter. Reactants and products are each at their lowest found, and apart, from runs that aren't among those timed here. Atoms count as bonded within 1.22 times the sum of their covalent radii plus 0.1 Å, and hollows of different stacking aren't told apart.", "search": "The learned potential PET-MAD began 18 scans and 40 guesses with the bonds half made, and refined the lowest, which it also tried at 24 other places. Another learned potential climbed from 32 copies of the lowest tops. DFT tried 4 of the lowest paths, and a lower one may exist. Moves between sites and conformers are taken to be faster than the step. One calculator jumped between all these structures, which is the likely cause of any warning on its trajectory's energy.", "known_errors": ["Against 15 barriers of small molecules on Ru, Rh, Ir and NiAl, derived from measurements (three are those of functionals that match molecular beams, one of them RPBE), the mean absolute error was 0.41 eV (46% of the mean size) in rev-vdW-DF2, 0.50 (55%) in r²SCAN+rVV10, 0.35 (39%) in optB88-vdW and 0.16 (18%) in RPBE. On average rev-vdW-DF2 put the 7 from the gas 0.56 eV (77%) too low, the 5 splittings on the surface 0.29 eV (31%) too low and the 3 recombinations 0.28 eV (22%) too high. In rev-vdW-DF2, 29 differences between them of over 0.2 eV (0.87 on average) were 58% off, and 86% had the right sign. So rev-vdW-DF2 missed our pass mark (0.2 eV and 25%, with differences under 50% off and 85% right in sign). RPBE met it. Trends between faces are barely tested. No measured case had a halogen, a precursor or a large ligand, or was on Mo or a silicide.", "A random 162 steps were searched again on PET-MAD alone, about three times as hard and from another seed. In rev-vdW-DF2 its top was over 0.1 eV lower (about 14% of a typical barrier) in 24, and that much higher in 11. Only 10 of the lower ones were converged saddles that lead to the products, and those were at most 0.5 eV lower.", "As a test of the program alone, VASP made r²SCAN+rVV10 single points on the same structures for 1099 steps of smaller fragments without spin. Its barriers differed from our DFT code's by a mean 0.004 eV (0.6% of their mean size), and by at most 0.03."], "outcome": "The top is a saddle that was converged on DFT's forces, with a negative curvature along its mode. DFT relaxations from its two sides gave the structures before and after it. Those could stop at 0.05 eV/Å, so either may be a shelf and no true minimum.", "top_above_the_reactants_eV": {"rev-vdW-DF2": 0.65, "r²SCAN+rVV10": 0.76, "optB88-vdW": 0.67, "RPBE": 0.79, "range": "0.14 eV, 20% of their mean size (0.11 eV without RPBE)"}, "reaction_energy_eV": {"rev-vdW-DF2": -0.82, "r²SCAN+rVV10": -0.61, "optB88-vdW": -0.83, "RPBE": -0.67, "range": "0.22 eV, 30% of their mean size (0.22 eV without RPBE)", "signs": "agree"}, "rates": {"about": "By transition-state theory, at kT/h over the highest in free energy of the top and the two sides, with no tunnelling, diffusion or count of equivalent paths. Where two fragments meet, a constant is per site, and is to be multiplied by both coverages. The adsorbate's atoms vibrate harmonically on a rigid slab, with imaginary modes and those under 50 cm⁻¹ raised to that, which understates the entropy of what is loosely bound.", "°C": [200, 300, 400], "forward": {"rev-vdW-DF2_zero_point_change_to_the_top_eV": -0.06, "rev-vdW-DF2_prefactor_over_the_top_at_300_°C_per_s": "5.1e+12", "log10_rate_constant_per_s": {"rev-vdW-DF2": [6.3, 7.5, 8.3], "r²SCAN+rVV10": [5.2, 6.5, 7.5], "optB88-vdW": [6.1, 7.3, 8.1], "RPBE": [4.8, 6.2, 7.2], "range": [1.5, 1.3, 1.1], "range_without_RPBE": [1.1, 1.0, 0.8]}}, "backward": {"rev-vdW-DF2_zero_point_change_to_the_top_eV": -0.02, "rev-vdW-DF2_prefactor_over_the_top_at_300_°C_per_s": "1.4e+13", "log10_rate_constant_per_s": {"rev-vdW-DF2": [-2.3, 0.4, 2.3], "r²SCAN+rVV10": [-1.2, 1.3, 3.1], "optB88-vdW": [-2.7, 0.1, 2.1], "RPBE": [-2.2, 0.5, 2.4], "range": [1.5, 1.2, 1.0], "range_without_RPBE": [1.5, 1.2, 1.0]}}}, "in_rev-vdW-DF2": {"apart": {"HCO*": "C to 2 Co; O to 2 Co", "CH*": "C to 3 Co", "O*": "O to 3 Co"}, "along_the_path": {"before": {"eV_against_the_top_on_the_structures_mesh": -0.64, "parting_C1–O3_Å": 1.32, "bonded": "C to 2 Co; O to 2 Co"}, "top": {"eV_against_the_top_on_the_structures_mesh": 0.0, "parting_C1–O3_Å": 1.78, "bonded": "C to 3 Co; O to 3 Co"}, "after": {"eV_against_the_top_on_the_structures_mesh": -0.22, "parting_C1–O3_Å": 2.23, "bonded": "C to 3 Co; O to 3 Co"}}, "at_the_top": {"bonds_to_the_slab_Å": {"C1–Co(s)": [1.83, 1.95, 1.96], "O3–Co(s)": [1.88, 1.97, 1.97]}, "own_bonds_Å": {"C1–H2": 1.1, "C1–O3": 1.78}, "bader_charge_e": -1.07, "bader_charges_e": {"C1": -0.33, "H2": 0.1, "O3": -0.84}, "work_function_eV": {"clean": 5.21, "with_it": 5.06}, "d_band_centre_of_the_bonded_atoms_when_clean_eV": -1.39, "moment_of_the_cell_μB": {"clean": 106.89, "with_it": 105.27}, "largest_move_of_a_slab_atom_Å": 0.17, "wavenumbers_cm-1": "384i 219 260 303 446 548 719 965 3036", "structure_Å": "C1 0.00 0.00 1.29; H2 0.00 0.14 2.38; O3 0.01 -1.77 1.35; Co(s) 1.31 -0.91 0.15; Co(s) 0.01 1.30 0.00; Co(s) -1.30 -0.91 0.15; Co(s) 0.01 -3.12 0.05"}}, "run_times": ["a search for a fragment's poses with the learned potential PET-MAD (67 atoms): 363 s on 16 vCPUs (AMD EPYC).", "a search for a step's saddles with the learned potential PET-MAD (67 atoms): 892 s on 16 vCPUs (Intel Xeon).", "rev-vdW-DF2 search for a saddle and its ends in our DFT code, with the learned potential PET-MAD choosing the steps, 2 runs (67 atoms): 1,551 to 1,805 s each on 16 vCPUs (Intel Xeon).", "rev-vdW-DF2 relaxation of a slab in our DFT code (64 atoms): 82 s on 16 vCPUs (Intel Xeon).", "rev-vdW-DF2 single point on a slab in our DFT code, with a search for lower electronic states, 3 runs (64 to 67 atoms): 136 to 294 s each on 16 vCPUs (AMD EPYC, Intel Xeon).", "r²SCAN+rVV10 single point on a slab in our DFT code, with a search for lower electronic states, 2 runs (64 to 67 atoms): 241 to 353 s each on 16 vCPUs (AMD EPYC).", "optB88-vdW single point on a slab in our DFT code, with a search for lower electronic states, 2 runs (64 to 67 atoms): 277 to 281 s each on 16 vCPUs (AMD EPYC, Intel Xeon).", "RPBE single point on a slab in our DFT code, with a search for lower electronic states, 2 runs (64 to 67 atoms): 124 to 427 s each on 16 vCPUs (AMD EPYC, Intel Xeon).", "searches for saddles and their ends with a learned potential, and not DFT (67 atoms): 11 s on one shared H100.", "rev-vdW-DF2 force constants of an adsorbate by finite differences in our DFT code (67 atoms): 830 s on 16 vCPUs (AMD EPYC)."]}